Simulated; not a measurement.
{"formula": "TlSrFe2Cl8", "space_group": "C2/m", "property": "magnetic ordering temperature, exchange couplings and magnons", "method": {"name": "r²SCAN linear response, with a classical Monte Carlo", "program": "The DFT code and UppASD 6.0.2"}, "notes": ["These values belong to the calculated collinear order, which may well not be the real one, and another order would have others.", "The spins are turned slightly, with all the electrons free to relax, and the energy is mapped on E = −Σ J e·e over pairs of unit vectors, so a positive J favours parallel spins.", "The response leaves out the U with which the crystal was relaxed.", "The model leaves out anisotropy, which can hold a collinear order against a small gain.", "The Curie–Weiss temperature is much rougher than an ordering temperature, and can have the wrong sign where couplings compete.", "A coupling's neighbours are the number of such pairs that an atom of its first site has, on average.", "An element's sites are numbered as they come in the structure.", "The values leave out spin–orbit coupling.", "The remaining notes are on the crystal's structure and ground state.", "r²SCAN+U+rVV10 can choose the wrong magnetic order, or give one to a crystal that really has none."], "caution": "Some of these results are doubtful; see the notes after them.", "structure": {"cell": {"a": 9.99, "b": 7.27, "c": 9.75, "beta": 95.96}, "sites": [["Tl", "2a", 0, 0, 0], ["Sr", "2c", 0, 0, 0.5], ["Fe", "4i", 0.4111, 0, 0.7436], ["Cl", "4i", 0.2902, 0, 0.5323], ["Cl", "4i", 0.315, 0, 0.9382], ["Cl", "8j", 0.0449, 0.2471, 0.7356]], "relaxed_in": "r²SCAN+U+rVV10 (U = 2.5 eV on Fe)", "starting_structure": "a calculated one from the Alexandria database"}, "values": {"curie_temperature_K": null, "mean_field_temperature_K": null, "curie_weiss_temperature_K": 14, "model_keeps_the_order": false, "magnon_bandwidth_meV": null, "mean_spins_with_what_they_induce_μB": {"Fe": 4.5}, "chief_couplings": [{"pair": "Fe–Fe", "distance_Å": 5.13, "neighbours": 1, "J_meV": -0.35}, {"pair": "Fe–Fe", "distance_Å": 5.24, "neighbours": 1, "J_meV": 1.09}, {"pair": "Fe–Fe", "distance_Å": 6.18, "neighbours": 4, "J_meV": 0.51}, {"pair": "Fe–Fe", "distance_Å": 6.55, "neighbours": 2, "J_meV": 0.72}, {"pair": "Fe–Fe", "distance_Å": 7.2, "neighbours": 2, "J_meV": 0.16}, {"pair": "Fe–Fe", "distance_Å": 7.27, "neighbours": 2, "J_meV": -0.62}, {"pair": "Fe–Fe", "distance_Å": 10.05, "neighbours": 1, "J_meV": -0.36}]}, "ground_state": {"method": "r²SCAN+U+rVV10", "program": "dft", "energy_above_hull_meV_per_atom": 108, "magnetic_order": "ferromagnetic", "kind_of_order_is_decided_in_this_method": false}, "notes_on_the_results": {"notes": ["An oxide or a halide without a gap is often a false metal, whose couplings can be far from the real crystal's.", "In this calculation it is a metal. The moments on Cl1 (0.15 μB), Cl2 (0.21 μB) and Cl3 (0.15 μB) count as induced, and not as spins. Induced moments are by Hirshfeld's partitioning.", "All of one atom's couplings add up to: Fe +3.52 meV. The model fades them out between 12 and 24 Å, and each sum is of the faded ones, though the chief couplings are given whole.", "Cooled in UppASD, the model ends in a spiral with a period of about 18 Å, 0.27 meV per spin below this order. That gain is 13.4% of the cooled state's energy. In that state the Fe–Fe pairs at 5.13 Å that are parallel in this order have a mean cosine of −1.00, and the Fe–Fe pairs at 10.05 Å that are parallel in this order have a mean cosine of −1.00.", "In a classical Monte Carlo (UppASD) the cooled state orders at 8.2 K, against 16 K in mean field. Since that state isn't the collinear order that was calculated, neither of its temperatures is given as a value. Couplings from small turns may not hold so far from the calculated order, so they suggest only that turning some spins would lower it.", "The response is on a k-mesh of 256 points, with a smearing of 0.1 eV.", "A metal's distant couplings converge slowly. In our test on 142 metals of up to 16 atoms, by the force theorem, a k-mesh 1.5 times as fine, with the couplings faded out by 36 Å, changed the mean-field temperature by a median 1%. It changed those stiffnesses and magnon speeds that we would give as values by a median 3%, and one in ten by over 14%, and it reversed the order's stability against small turns in 9 of the metals.", "The remaining notes are on the crystal's structure and ground state.", "The crystal's relaxation moved far from the starting structure.", "The magnetic order is undecided, since the lowest states are too close to rank with confidence.", "The ground state's Fermi level lies about 0.2 eV above a gap of about 1.2 eV, with 1 electron between them for every 12 atoms, and about 0.1 eV below a gap of about 1.5 eV, with 1 hole between them for every 12 atoms.", "The crystal comes out as a metal with its U, which suits insulators: a U favours moments, and an order of charges or orbitals that would open a gap can be missed."]}, "run_times": {"this_property": ["r²SCAN single point (12 atoms, 48 k-points, spin-polarised, light settings): 51 s on 4 vCPUs (Intel Xeon).", "r²SCAN single point with exchange couplings (12 atoms, 256 k-points, spin-polarised): 12 min on 8 vCPUs (Intel Xeon).", "UppASD, classical Heisenberg Monte Carlo temperature scan with the model's ground state (2 spins and 333 couplings per cell, supercells of some thousands of spins): 2.2 min on 2 vCPUs (AMD EPYC).", "Together these used 1.7 vCPU-hours."]}}